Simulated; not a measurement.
{"formula": "Fe5Ni3", "space_group": "Fmmm", "property": "plasma frequency and Fermi velocity", "method": {"name": "r²SCAN", "program": "The DFT code and BoltzTraP2 26.3.1", "known_error": "In our tests on 28 metals, its plasma frequencies missed the measured ones by 13% in the median and were mostly too high, most of all in the magnets Fe and FeSn, at 1.7 and 2.6 times the measured."}, "notes": ["BoltzTraP2 interpolated the bands from 7343 irreducible k-points. The sums over the Fermi surface are at 300 K, without spin–orbit coupling. The plasma frequency is Drude's, unscreened. All electrons are taken to have one mean free path λ, which isn't calculated. Correlations that make electrons heavier are left out.", "These are the figures of the magnetic order that is given, and can change much with that order.", "The remaining notes are on the crystal's structure and ground state.", "r²SCAN puts the magnetic metals Cr, Fe and Co too low in energy beside many of their compounds, so one that has been made can seem unstable, most of all where that element is among its competing phases.", "r²SCAN can give a metal moments that are too large, or that the real one lacks, and can choose the wrong order."], "caution": "The crystal's structure or ground state is in some doubt; see the notes after the results.", "structure": {"cell": {"a": 4.97, "b": 7.279, "c": 10.084}, "sites": [["Fe", "4a", 0, 0, 0], ["Fe", "16j", 0.25, 0.25, 0.1262], ["Ni", "4b", 0, 0, 0.5], ["Ni", "8i", 0, 0, 0.2527]], "relaxed_in": "r²SCAN", "starting_structure": "a calculated one from the Alexandria database"}, "values": {"plasma_frequency_eV": 6.07, "rms_fermi_velocity_1e5_m_per_s": 5.09, "resistivity_times_mean_free_path_1e-16_ohm_m2": 9.48, "lowest_plasma_frequency_eV": 6.02, "highest_plasma_frequency_eV": 6.17, "resistivity_times_mean_free_path_along_best_axis_1e-16_ohm_m2": 9.21, "resistivity_times_mean_free_path_along_worst_axis_1e-16_ohm_m2": 9.82, "spin_polarisation_of_current_percent": 73}, "ground_state": {"method": "r²SCAN", "program": "dft", "energy_above_hull_meV_per_atom": 54, "magnetic_order": "ferromagnetic"}, "notes_on_the_results": {"notes": ["The plasma frequency is 6.17 eV along b, 6.03 along a and 6.02 along c, with a root mean square of 6.07.", "The resistivity times λ is 9.21 × 10⁻¹⁶ Ω m² along a, 9.43 along b and 9.82 along c, with a harmonic mean of 9.48.", "The mean plasma frequency is 5.65 eV for the majority spin and 2.22 eV for the minority spin, which add in squares. In these sums the two spins have 0.14 and 0.49 states per eV and atom, with root-mean-square velocities of 10.2 and 2.10 × 10⁵ m/s. With one relaxation time, the current's spin polarisation is 73%, in favour of the majority spin.", "The remaining notes are on the crystal's structure and ground state.", "Another structure of this formula, one from Alexandria in space group Cmmm, lies 8 meV per atom below the crystal."]}, "run_times": {"this_property": ["r²SCAN single point with band energies, 32 runs (8 atoms, 1,024 k-points, spin-polarised): from 17 s (bands at 177 k-points) to 39 s (bands at 432 k-points) on 16 vCPUs (AMD EPYC), summing to 13 min.", "BoltzTraP2, band interpolation and Boltzmann transport, 4 runs (8 atoms, 12 bands): from 22 s (177 irreducible k-points) to 51 s (2,552 irreducible k-points) on 4 vCPUs (AMD EPYC), summing to 2.0 min.", "BoltzTraP2, band interpolation and Boltzmann transport (8 atoms, 12 bands, 7,343 irreducible k-points): 3.5 min on 32 vCPUs (AMD EPYC).", "Together these used 5.5 vCPU-hours."]}}